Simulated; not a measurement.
{"formula": "RbVS2", "space_group": "C2/c", "property": "electric field gradients and quadrupole couplings", "method": {"name": "r²SCAN+rVV10", "program": "dft", "known_error": "In our tests on 74 crystals, none a known magnet or with a U, 83 quadrupole couplings lay typically 10% from the measured ones, but small ones can be far off, and in four salts with nearly degenerate d orbitals Fe's Mössbauer splittings were mostly 1.6 to 3 times too large."}, "notes": ["The gradients are for atoms at rest. Vzz is the tensor's principal value of largest size. A coupling is the size of eQVzz/h, for the isotope's tabulated quadrupole moment Q (Stone, IAEA, INDC(NDS)-0833, 2021). A site's number counts its element's sites in the structure's order.", "The gradients are those of the magnetic state, whose order, uneven filling of the orbitals or slight distortion can give a site a gradient or an asymmetry that the structure's symmetry forbids. Where it makes a site's atoms differ, the largest is given. An NQR line leaves out the hyperfine field of that order, which would split it.", "The remaining notes are on the crystal's structure and ground state.", "Without a U, the gap in r²SCAN+rVV10 of a compound with moments on an open d shell can be several times too narrow.", "r²SCAN+rVV10 can choose the wrong magnetic order, or give one to a crystal that really has none."], "values": {"sites": {"Rb": {"Vzz_1e21_V_per_m2": 2.21, "asymmetry": 0.31, "isotope": "87Rb", "quadrupole_coupling_size_MHz": 7.13, "highest_NQR_line_MHz": 3.62}, "V1": {"Vzz_1e21_V_per_m2": 4.35, "asymmetry": 0.18, "Vzz_axis": "at 41° to its shortest bond (to S)", "isotope": "51V", "quadrupole_coupling_size_MHz": 5.47, "highest_NQR_line_MHz": 1.17}, "V2": {"Vzz_1e21_V_per_m2": 6.02, "asymmetry": 0.71, "Vzz_axis": "at 40° to its shortest bond (to S)", "isotope": "51V", "quadrupole_coupling_size_MHz": 7.57, "highest_NQR_line_MHz": 1.54}, "S1": {"Vzz_1e21_V_per_m2": -2.78, "asymmetry": 0.22, "isotope": "33S", "quadrupole_coupling_size_MHz": 4.66, "highest_NQR_line_MHz": 2.35}, "S2": {"Vzz_1e21_V_per_m2": 2.49, "asymmetry": 0.51, "isotope": "33S", "quadrupole_coupling_size_MHz": 4.17, "highest_NQR_line_MHz": 2.18}}}, "structure": {"cell": {"a": 13.085, "b": 5.701, "c": 13.348, "beta": 118.95}, "sites": [["Rb", "8f", 0.1817, 0.1126, 0.1025], ["V", "4e", 0, 0.3597, 0.25], ["V", "4e", 0, 0.8737, 0.25], ["S", "8f", 0.0365, 0.379, 0.643], ["S", "8f", 0.1524, 0.1133, 0.3508]], "relaxed_in": "r²SCAN+rVV10", "starting_structure": "a guess, made by putting other elements into another crystal's structure, and relaxing or resizing it with learned potentials"}, "ground_state": {"method": "r²SCAN+rVV10", "program": "dft", "energy_above_hull_meV_per_atom": 73, "magnetic_order": "antiferromagnetic"}, "notes_on_the_results": {"notes": ["By Löwdin's projections, V1's d orbitals hold 3.81 electrons, and dxy + dx²−y² − (dxz + dyz)/2 − dz² is +0.16, with z along the axis of Vzz; V2's d orbitals hold 3.82 electrons, and dxy + dx²−y² − (dxz + dyz)/2 − dz² is +0.26, with z along the axis of Vzz. These counts move charge from anions to cations, so they compare only between sites with like neighbours, and to about 0.03 electron. A positive imbalance makes Vzz more positive, but uneven p orbitals, which aren't counted, often outweigh it.", "The remaining notes are on the crystal's structure and ground state.", "The crystal's relaxation began in space group Fddd with 16 atoms in the primitive cell, and didn't keep that symmetry."]}, "run_times": {"this_property": ["r²SCAN+rVV10 single point with electric field gradients (32 atoms, 60 k-points, spin-polarised): 2.2 min on 16 vCPUs (Intel Xeon).", "r²SCAN+rVV10 single point (32 atoms, 60 k-points, spin-polarised): 2.4 min on 16 vCPUs (Intel Xeon).", "Together these used 74 vCPU-minutes."]}}